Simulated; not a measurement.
{"formula": "C12H24Ba2Cl2N4NiO18", "space_group": "P-1", "property": "band gap", "method": {"name": "HSE06, without phonons or spin–orbit coupling", "program": "dft", "known_error": "In our tests on 44 magnetic insulators of 3d metals, HSE06 missed the measured gap, mostly an edge of absorption, by 0.7 eV on average, and was usually too wide."}, "notes": ["Excitations within a partly filled d shell can absorb light far below this gap.", "Coordinates of k are in the reciprocal axes of the conventional cell.", "The remaining notes are on the crystal's structure and ground state.", "r²SCAN+U+rVV10 can choose the wrong magnetic order, or give one to a crystal that really has none."], "caution": "The crystal's structure or ground state is in some doubt; see the notes after the results.", "values": {"band_gap_eV": 3.83, "gap_type": "direct", "valence_top_at": "zone-boundary point k = (0, 0.5, −0.5)", "conduction_bottom_at": "zone-boundary point k = (0, 0.5, −0.5)", "least_direct_gap_eV": 3.83, "sizes_of_the_largest_moments_within_atomic_spheres_μB": {"Ni": 1.71}}, "structure": {"cell": {"a": 6.456, "b": 7.447, "c": 14.065, "alpha": 97.26, "beta": 96.48, "gamma": 93.82}, "sites": [["Ba", "2i", 0.2679, 0.1574, 0.5947], ["Ni", "1a", 0, 0, 0], ["C", "2i", -0.0029, 0.0194, 0.2022], ["C", "2i", 0.2097, 0.1026, 0.1893], ["C", "2i", 0.3354, 0.1725, 0.3714], ["C", "2i", 0.3565, 0.1817, 0.2661], ["C", "2i", 0.4275, 0.1902, 0.0819], ["C", "2i", 0.4329, 0.7229, 0.8413], ["O", "2i", 0.0461, 0.9833, 0.7145], ["O", "2i", 0.1104, 0.7415, 0.9961], ["O", "2i", 0.1215, 0.8035, 0.5129], ["O", "2i", 0.1241, 0.0377, 0.8754], ["O", "2i", 0.1484, 0.5203, 0.6331], ["O", "2i", 0.2857, 0.3119, 0.4209], ["O", "2i", 0.3538, 0.6404, 0.3827], ["O", "2i", 0.3817, 0.0296, 0.4033], ["O", "2i", 0.4356, 0.2225, 0.7885], ["N", "2i", 0.2492, 0.1065, 0.0983], ["N", "2i", 0.4682, 0.7284, 0.7503], ["H", "2i", 0.0359, 0.6526, 0.9439], ["H", "2i", 0.0959, 0.7075, 0.5525], ["H", "2i", 0.0441, 0.521, 0.6777], ["H", "2i", 0.0947, 0.6886, 0.0558], ["H", "2i", 0.212, 0.7523, 0.466], ["H", "2i", 0.2696, 0.5964, 0.6705], ["H", "2i", 0.2849, 0.6438, 0.3178], ["H", "2i", 0.2912, 0.6464, 0.8527], ["H", "2i", 0.3301, 0.5116, 0.3938], ["H", "2i", 0.3434, 0.1756, 0.8316], ["H", "2i", 0.4573, 0.1899, 0.0076], ["H", "2i", 0.4472, 0.7034, 0.1741], ["Cl", "2i", 0.0981, 0.5468, 0.175]], "relaxed_in": "r²SCAN+U+rVV10 (U = 2.4 eV on Ni)", "starting_structure": "a measured one from the Crystallography Open Database"}, "ground_state": {"method": "r²SCAN+U+rVV10", "program": "dft", "energy_above_hull_meV_per_atom": 126, "band_gap_eV": 2.62, "magnetic_order": "ferromagnetic", "kind_of_order_is_decided_in_this_method": false}, "notes_on_the_results": {"notes": ["Both edges belong to the majority spin.", "The valence bands are as high at the zone-boundary point k = (0, 0, 0.5), to within 0.01 eV.", "The conduction bands are as low at the zone-boundary point k = (0, 0.5, 0), to within 0.01 eV.", "The remaining notes are on the crystal's structure and ground state.", "Its volume ends 5% smaller than in the measured structure from which it began. The calculation leaves out thermal and zero-point expansion.", "The magnetic order is undecided, since the lowest states are too close to rank with confidence."]}, "run_times": {"this_property": ["HSE06 single point with band energies (63 atoms, 12 k-points, bands at 6 k-points, spin-polarised): 80 s on 32 vCPUs (Intel Xeon)."]}}